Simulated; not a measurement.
{"formula": "NaAsS2", "space_group": "P2_1/c", "property": "relaxed structure and ground state", "method": {"name": "r²SCAN+rVV10", "program": "dft", "in_general": "The crystal is relaxed with density functional theory in a plane-wave PAW code, using r²SCAN+rVV10, with spin. That is r²SCAN, a meta-GGA functional, with the nonlocal rVV10 term for dispersion forces. DFT starts from a learned potential's guess (PET-MAD or PET-OMat) where that lies near the starting structure, and from the starting structure too where the guess goes far. A few collinear magnetic orders are tried wherever a moment survives, and the relaxation keeps the starting symmetry unless such an order lowers it. All this is at 0 K, for perfectly ordered crystals, without zero-point energy, spin–orbit coupling or a Hubbard U."}, "structure": {"cell": {"a": 5.779, "b": 11.307, "c": 5.565, "beta": 92.24}, "sites": [["Na", "4e", 0.008, 0.1245, 0.2691], ["As", "4e", 0.4558, 0.1425, 0.77], ["S", "4e", 0.0807, 0.1245, 0.7733], ["S", "4e", 0.4813, 0.6582, 0.1426]], "relaxed_in": "r²SCAN+rVV10", "starting_structure": "a measured one from the Crystallography Open Database", "before_relaxation": {"space_group": "P2_1/c", "cell": {"a": 5.859, "b": 11.291, "c": 5.569, "beta": 92.95}, "sites": [["Na", "4e", 0.0095, 0.1246, 0.2687], ["As", "4e", 0.4606, 0.1416, 0.7779], ["S", "4e", 0.0922, 0.1242, 0.7753], ["S", "4e", 0.4768, 0.6607, 0.1303]]}}, "values": {"volume_Å3_per_atom": 22.71, "density_g_per_cm3": 2.96, "formation_energy_eV_per_atom": -0.718, "cohesive_energy_eV_per_atom": 3.3, "band_gap_eV": 1.53, "least_direct_gap_eV": 1.66, "magnetic_order": "none"}, "measured": ["Measured at an unlisted temperature: a = 5.859 Å, b = 11.291 Å, c = 5.569 Å and β = 92.95° (Palazzi and Jaulmes, Acta Crystallographica B 33, 908, 1977; COD 2107325). The relaxed volume is 1.2% smaller. In the measured cell, the relaxed fractional coordinates put every atom within 0.08 Å of its measured place."], "notes_on_the_results": {"notes": ["Relaxed NaAsS₂: space group P2_1/c, 16 atoms in the primitive cell, 22.71 Å³ per atom, 2.96 g/cm³", "Neighbours: Na has 6 S at 2.81 to 3.00 Å [NaS₆ octahedron, angles 74 to 110°]. As has 3 S (1 at 2.18, 1 at 2.33 and 1 at 2.35 Å) [AsS₃ trigonal pyramid]. S1 has 1 As at 2.18 Å and 4 Na (1 at 2.81, 1 at 2.82 and 2 at 2.87 Å). S2 has 2 As at 2.33 and 2.35 Å (104° apart) and 2 Na at 2.91 and 3.00 Å. The shortest Na–Na distance is 3.82 Å.", "DFT ends in this structure both from the starting structure and from a learned potential's guess.", "Formation energy: −0.718 eV per atom, from bcc Na (space group Im-3m), grey As (space group R-3m) and orthorhombic S₈ (space group Fddd).", "Magnetism: no moments survive from a start with parallel spins.", "Band gap (r²SCAN+rVV10): 1.53 eV, indirect, from a point near k = (0.28, 0, −0.25) to the zone-boundary point k = (0.5, 0, 0). The least direct gap is 1.66 eV, at the zone-boundary point k = (0.5, 0, 0). Here k is in the reciprocal axes of the conventional cell."]}, "run_times": {"this_calculation": ["r²SCAN+rVV10 single point, 2 runs (16 atoms, 24 k-points, spin-polarised): 25 to 31 s each on 4 vCPUs (Intel Xeon).", "r²SCAN+rVV10 single point (16 atoms, 112 k-points): 10 s on 16 vCPUs (Intel Xeon).", "r²SCAN+rVV10 relaxation, 2 runs (16 atoms): 9 s (16 k-points, 6 steps) and 10 s (24 k-points, 8 steps) on 16 vCPUs (Intel Xeon).", "r²SCAN+rVV10 single point with band energies, 2 runs (16 atoms, 24 k-points): 9 s (bands at 77 k-points) and 13 s (bands at 25 k-points) on 16 vCPUs (Intel Xeon).", "r²SCAN+rVV10 single point with band energies (16 atoms, 24 k-points, bands at 10 k-points): 21 s on 4 vCPUs (Intel Xeon).", "Together these used 19 vCPU-minutes."]}}